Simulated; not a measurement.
{"formula": "C9H21Bi", "space_group": "Pc", "property": "spin–orbit splittings at the band edges", "method": {"name": "r²SCAN with spin–orbit coupling", "program": "dft", "known_error": "In our tests on 11 semiconductors with no atom heavier than tellurium, r²SCAN's split-off energies were typically 5% under the measured ones (in Carrier and Wei, arXiv:cond-mat/0403409), while its gaps are usually too narrow, and its spin splittings have had only one test against measurement (Sakano et al., arXiv:1205.3005)."}, "notes": ["The bands, and so the gap, were made self-consistent with spin–orbit coupling, with no atom moved.", "Coordinates of k are in the reciprocal axes of the conventional cell.", "The remaining notes are on the crystal's structure and ground state.", "Without spin–orbit coupling, the gap in r²SCAN+rVV10 of a compound of Pb, Bi or Po can be far wider than the real one, as it is in PbTe and Bi₂Te₃.", "With spin–orbit coupling a gap in r²SCAN+rVV10 is usually too narrow, so it needn't be nearer the real one than the gap without."], "structure": {"cell": {"a": 7.551, "b": 9.792, "c": 8.753, "beta": 124.12}, "sites": [["C", "2a", 0, 0.0102, 0], ["C", "2a", 0.0067, 0.2135, 0.6417], ["C", "2a", 0.1377, 0.0919, 0.6524], ["C", "2a", 0.1968, 0.4235, 0.4152], ["C", "2a", 0.2449, 0.2799, 0.3831], ["C", "2a", 0.3709, 0.2826, 0.2956], ["C", "2a", 0.5467, 0.3205, 0.8531], ["C", "2a", 0.5899, 0.2674, 0.034], ["C", "2a", 0.7428, 0.3872, 0.8775], ["Bi", "2a", 0.429, 0.1452, 0.6436], ["H", "2a", 0.1062, 0.4258, 0.4778], ["H", "2a", 0.0882, 0.1014, 0.0078], ["H", "2a", 0.1016, 0.2893, 0.7493], ["H", "2a", 0.0953, 0.2235, 0.294], ["H", "2a", 0.1028, 0.4787, 0.2836], ["H", "2a", 0.2119, 0.042, 0.7871], ["H", "2a", 0.2804, 0.3342, 0.1611], ["H", "2a", 0.3439, 0.4818, 0.5043], ["H", "2a", 0.4121, 0.1804, 0.2744], ["H", "2a", 0.4139, 0.393, 0.7909], ["H", "2a", 0.4473, 0.2235, 0.0176], ["H", "2a", 0.5212, 0.3388, 0.3818], ["H", "2a", 0.6468, 0.3494, 0.137], ["H", "2a", 0.7145, 0.4228, 0.7471], ["H", "2a", 0.7135, 0.1883, 0.094], ["H", "2a", 0.7935, 0.4761, 0.9697], ["H", "2a", 0.8785, 0.3167, 0.9394], ["H", "2a", 0.865, 0.0434, 0.0057], ["H", "2a", 0.9296, 0.2643, 0.5077], ["H", "2a", 0.8778, 0.1799, 0.6562], ["H", "2a", 0.9302, 0.0352, 0.3633]], "relaxed_in": "r²SCAN+rVV10", "starting_structure": "a measured one from the Crystallography Open Database"}, "values": {"r²SCAN_gap_without_the_coupling_eV": 4.1, "r²SCAN_gap_with_the_coupling_eV": 3.81, "valence_top_at": "near k = (0, 0.33, 0)", "conduction_bottom_at": "near k = (0.08, 0.42, 0)", "valence_spin_splitting_meV": 41, "valence_spin_splitting_coefficient_α_eV_Å": 0.21, "conduction_spin_splitting_meV": 98, "conduction_spin_splitting_coefficient_α_eV_Å": 0.69}, "ground_state": {"method": "r²SCAN+rVV10", "program": "dft", "energy_above_hull_meV_per_atom": 105, "magnetic_order": "none"}, "notes_on_the_results": {"notes": ["Without the coupling, neither edge is a threefold level that lies clear of the other bands, so no split-off energy is given.", "Spins at the valence edge: the band's two branches lie 41 meV apart. The edge lies 0.107 Å⁻¹ from the zone-boundary point k = (0, 0.5, 0), where time reversal makes them meet, and 13 meV higher than the band there. Near that point they part by 2αk, with a linear coefficient α of 0.21 eV Å along [0 1 0], 0.17 along [1 0 0], and next to nothing at right angles to both. The spins keep mostly to one axis, roughly along [0 0 1]. Their component along it makes up 90% of their squared length, with each direction of k weighted by its splitting squared. But the spin–orbit field that splits the branches keeps less to one axis than the spins do, since they follow it more fully along some axes than along others. The field's share, which is the largest α² over the sum of α² along α's three principal axes, is 61%, and counts as the overall share. Rashba's pattern makes up 35% of the spins' squared length, with the same weights.", "Spins at the conduction edge: the band's two branches lie 98 meV apart. The edge lies 0.099 Å⁻¹ from the zone-boundary point k = (0, 0.5, 0), where time reversal makes them meet, and 21 meV lower than the band there. Near that point they part by 2αk, with a linear coefficient α of 0.69 eV Å roughly along [1 0 0], 0.13 along [0 1 0], and next to nothing at right angles to both. The edge's offset is partly in a direction with less splitting, and parts the levels only as 0.073 Å⁻¹ would at the largest α. The spins keep mostly to one axis, along [0 1 0]. Their component along it makes up 97% of their squared length, with each direction of k weighted by its splitting squared. Rashba's pattern makes up 39% of the spins' squared length, with the same weights.", "The remaining notes are on the crystal's structure and ground state.", "Its volume ends 6% smaller than in the measured structure from which it began. The calculation leaves out thermal and zero-point expansion."]}, "run_times": {"this_property": ["r²SCAN single point, 2 runs (62 atoms): 12 s (20 k-points) and 32 s (72 k-points) on 16 vCPUs (Intel Xeon).", "r²SCAN single point with band energies, 2 runs (62 atoms, 20 k-points): 18 s (bands at 6 k-points) and 35 s (bands at 71 k-points) on 16 vCPUs (Intel Xeon).", "r²SCAN+SOC single point with band energies (62 atoms, 20 k-points, with a search for the band edges over many further k-points): 5.3 min on 16 vCPUs (Intel Xeon).", "Together these used 1.8 vCPU-hours."]}}